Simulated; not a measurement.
{"formula": "Na2LiCeBr6", "space_group": "P2_1/c", "property": "refractive index and optical absorption", "method": {"name": "r²SCAN+U by independent particles, moved to HSE06's gap, without excitons, local fields, phonons or spin–orbit coupling", "program": "dft", "known_error": "We have no test on magnets, and in our tests on 54 other crystals with direct gaps over 1.2 eV, it missed the refractive index measured below the gap by 3% on average."}, "notes": ["Spin–orbit coupling, which is left out, splits a partly filled f shell, and may change the gap and this spectrum markedly.", "The onsets share the error of HSE06's gap. We have no test on such magnets, and in our tests on 44 magnetic insulators of 3d metals HSE06 missed the measured gap by 0.7 eV on average.", "The remaining notes are on the crystal's structure and ground state.", "In our tests on UO₂, CeO₂ and CeF₃, the gap in r²SCAN+U was about 1 to 3 eV too narrow (against the measured gaps in Chen and Kaltsoyannis, J. Phys. Chem. C 126, 11426, 2022; Lukens et al., Chemical Science, 2023; and Itoh et al., Journal of Luminescence, 2009).", "r²SCAN+U can choose the wrong magnetic order, or give one to a crystal that really has none."], "caution": "Some of these results are doubtful; see the notes after them.", "values": {"refractive_index_at_long_wavelengths": 1.69, "electronic_permittivity": 2.86, "refractive_index_at_589_nm": 1.71, "birefringence_at_long_wavelengths": 0.008, "birefringence_at_589_nm": 0.009, "abbe_number": 49, "onset_of_direct_absorption_at_1_per_μm_eV": 6.18, "onset_above_band_gap_eV": 1.35, "onset_of_direct_absorption_at_10_per_μm_eV": 6.34, "direct_absorption_at_589_nm_per_μm": 0, "efficiency_of_an_ideal_solar_cell_0.5_μm_thick_by_direct_absorption_percent": 0.0}, "structure": {"cell": {"a": 7.11, "b": 7.606, "c": 12.721, "beta": 121.81}, "sites": [["Na", "4e", 0.1994, 0.0911, 0.7386], ["Li", "2a", 0, 0, 0], ["Ce", "2d", 0.5, 0, 0.5], ["Br", "4e", 0.0989, 0.1947, 0.4293], ["Br", "4e", 0.2361, 0.6788, 0.4244], ["Br", "4e", 0.3947, 0.056, 0.2471]], "relaxed_in": "r²SCAN+U (U = 1 eV on Ce)", "starting_structure": "a calculated one from the Alexandria database"}, "ground_state": {"method": "r²SCAN+U", "program": "dft", "energy_above_hull_meV_per_atom": 34, "magnetic_order": "ferromagnetic", "kind_of_order_is_decided_in_this_method": false}, "notes_on_the_results": {"notes": ["Every transition is moved up by 2.68 eV, which makes the least direct gap 4.82 eV, as in HSE06. That is also its band gap.", "The transition across r²SCAN+U's least direct gap, at Γ, is forbidden or nearly so: its Kane energy 2|p|²/m is under 0.01 eV. The first transition at that point whose mean Kane energy is 1 eV or more lies 2.93 eV higher.", "Direct absorption that is under 1 per μm, but can still matter in a thick piece, begins at the least direct gap of 4.82 eV.", "The polarisations' onsets lie close together: their spread, from where one reaches 1 per μm to where all do, is 0.06 eV.", "Up to 12 eV, the mean ε₂, smoothed by 0.1 eV, has peaks of 0.49 at 6.4 eV, 0.82 at 7.3 eV, 4.3 at 8.2 eV and 4.6 at 10.2 eV.", "The shift exceeds the gap that it corrects, so the strength of the absorption near the edge is uncertain. Where that absorption is strong, the index is uncertain too, even at long wavelengths. In a magnet one shift for all transitions is crude, and those within an ion's own shell, which colour many such crystals, are missing. r²SCAN+U misplaces the f levels of Ce, so the transitions from or to them are unreliable.", "The remaining notes are on the crystal's structure and ground state.", "The magnetic order is undecided, since the lowest states are too close to rank with confidence. The spins lie 7.1 Å or more apart and hardly couple, so they would be paramagnetic at all but the lowest temperatures."]}, "run_times": {"this_property": ["HSE06 single point with band energies (20 atoms, 12 k-points, bands at 7 k-points, spin-polarised): 10 min on 16 vCPUs (Intel Xeon).", "r²SCAN+U single point with independent-particle optics, 2 runs (20 atoms, 72 k-points, spin-polarised): 1.8 min (1 k-point for the optics, 62 empty bands) and 28 min (127 empty bands, k·p interpolation between the k-points) on 16 vCPUs (Intel Xeon).", "Together these used 11 vCPU-hours."]}}